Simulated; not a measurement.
{"formula": "Mo3Ge", "space_group": "Pm-3n", "property": "dilute substitutional solute", "of": {"solute": "In"}, "method": {"name": "r²SCAN supercell, relaxed in a fixed cell and corrected for its strain", "program": "dft", "known_error": "In pure non-magnetic metals, plain r²SCAN missed 22 measured heats of solution by 0.13 eV on average and up to 0.5, 32 changes of volume by 0.6 Å³ and up to 3.8, with transition metals' the worst, and 18 bindings with a vacancy by 0.07 eV and up to 0.2, and all three heats at saturation were 0.3 to 0.7 eV too high; no compound was checked."}, "notes": ["One atom of In took the place of one of Ge or Mo in a supercell of 64 atoms that repeats every 9.9 Å, and the atoms were relaxed in the fixed cell. Each of two unlike sites was calculated."], "values": {"replaces": "Ge", "heat_of_solution_from_its_element_eV": 0.61, "chemical_potential_of_the_replaced_atom_for_that_heat_from_its_element_eV": -0.62, "heat_of_solution_at_saturation_eV": 0.69, "change_of_volume_Å3_per_solute_atom": 6.0, "strongest_binding_with_a_neighbouring_vacancy_that_is_not_rare_at_that_chemical_potential_eV": 0.05, "that_vacancy_is_of": "Mo"}, "structure": {"cell": {"a": 4.934}, "sites": [["Mo", "6c", 0.25, 0, 0.5], ["Ge", "2a", 0, 0, 0]], "relaxed_in": "r²SCAN", "starting_structure": "a calculated one from the Materials Project"}, "ground_state": {"method": "r²SCAN", "program": "dft", "energy_above_hull_meV_per_atom": 0, "magnetic_order": "none"}, "notes_on_the_results": {"notes": ["Its heat of solution on Ge is 0.61 eV, counted from tetragonal In (space group I4/mmm). That is for the growth of the host that favours the solute most, with a chemical potential, counted from the element at 0 K, of −0.62 eV for Ge, in equilibrium with elemental Mo. The heat would be 2.77 eV on Mo, in the growth that favours each. So those differences needn't be site preferences. The In prefers the site of Ge to that of Mo by 2.32 eV where the host is grown poorest in Ge, and the site of Ge to that of Mo by 1.67 eV where it is poorest in Mo. At saturation the heat on Ge is 0.69 eV, with chemical potentials, counted from the elements at 0 K, of −0.07 eV for In and −0.62 eV for Ge, in equilibrium with elemental Mo and solid MoIn₄ from Alexandria. That heat depends on how stable solid MoIn₄ really is, for which only a predicted structure was used. The higher the heat at saturation, the less dissolves.", "With the In on Ge, relaxing moves the nearest atoms: 12 Mo by 0.06 Å outwards. The In stays on the site, and as nearest neighbours has 12 Mo at 2.81 Å. By the cell's stress and the host's bulk modulus, each atom of In would swell the crystal by 6.0 Å³, or 40% of a mean atom's volume. For the fixed cell's strain, 0.02 eV has been taken off its energy there. This state has no moments, and no run started with one on the solute.", "On Mo the In would change the volume by +6.8 Å³, and has 10 Mo at 2.54 to 3.05 Å and 4 Ge at 2.81 Å.", "Its binding energy with a vacancy of Mo at 2.76 Å is 0.05 eV, so they attract. There the In, which is on Ge, moves 0.16 Å towards the empty site. With other neighbours it is −0.09 eV for Ge at 4.27 Å. Each is counted from the solute and the vacancy in cells of their own, with every cell corrected for its strain. A lone vacancy takes 1.90 eV on Mo and 2.34 eV on Ge, in the growth for which the heat of solution is given. A kind that takes over 0.3 eV more than the cheapest is rare, and its binding doesn't count.", "No site between the atoms was calculated. Each cell was relaxed again after the In, or a lone vacancy's neighbour, had been pushed 0.3 Å off its place, so that no symmetry could hold it. That gained no more than 0.02 eV. A lower form may still have been missed. Zero-point motion and the entropy of vibrations are left out."]}, "run_times": {"this_property": ["Choice of a supercell: 2 s on 16 vCPUs (AMD EPYC).", "r²SCAN single point, 3 runs (8 atoms, 2,048 k-points): 11 to 15 s each on 4 vCPUs, summing to 41 s.", "r²SCAN single point, 12 runs: from 22 s (63 atoms, 3×3×3 k-mesh, spin-polarised) to 4.9 min (63 atoms, 256 k-points) on 16 vCPUs (AMD EPYC), summing to 23 min.", "r²SCAN relaxation in a fixed cell, 18 runs (3×3×3 k-mesh): from 14 s to 2.2 min (both of those: 63 atoms, 5 steps) on 16 vCPUs (AMD EPYC), summing to 19 min.", "Together these used 11 vCPU-hours.", "Its runs, timed or not, include those on the perfect crystal, but not any shared ones behind its elements' energies and its competing phases."]}}